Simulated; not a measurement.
{"step": "Cu(hfac)(cod)* → Cu(cyclo[CH2CH2CHCHCH2CHCHCH])(hfac)* + H*", "covered_by": "CH3*, 7 in the cell, or 3.8 a nm²", "abbreviations": {"cod": "1,5-cyclooctadiene, C8H12", "hfac": "hexafluoroacetylacetonate, C5HO2F6"}, "face": "θ-CuAl₂(001)", "about": "Part of a network of reactions for the thermal atomic layer deposition of CuAl2 on itself. The slab was cut from the crystal at rev-vdW-DF2's lattice (a = 6.044, c = 4.870 Å), and is 7.1 Å thick, with its lowest 55% of atoms held and Al outermost. In rev-vdW-DF2 it had the lowest surface energy of 29 endings of 9 low-index faces that aren't polar, each in its smallest cell, at chemical potentials midway between those of the film's equilibria with its two neighbouring solids. In rev-vdW-DF2's tests of this slab with Cl, CO and an adatom, a finer k-mesh than the energies' moved an energy of adsorption by up to 0.07 eV (5.8%), a wider cell (where the site was the same) by 0.02 eV (1.8%), and more held layers by 0.10 eV (8.0%), where the percentages are of those energies' mean size. The film is taken to be this form of the crystal, though it may grow in another, or be amorphous.", "method": "Plane-wave PAW DFT in our DFT code. rev-vdW-DF2 made the structures and vibrations, from starts that learned potentials proposed, and r²SCAN+rVV10, optB88-vdW and RPBE are single points on those structures. optB88-vdW is close kin to rev-vdW-DF2, so their agreement shows little. RPBE has no dispersion, so it binds large fragments too weakly, to the slab and to each other. A star marks what is adsorbed. Energies are electronic, with no zero-point energy unless they say so. PET-MAD ran with D3 dispersion. The slab is Al80Cu30, with its lowest 60 atoms held, in a cell of 1.83 nm² by 27.5 Å, with a dipole correction. Its k-mesh is 2×2 shifted for structures and 3×3 for energies, which are extrapolated from a Gaussian smearing of 0.2 eV. Each energy had a search for lower electronic states. rev-vdW-DF2's also tested for a magnet, and the other methods have spin only where it found one. In a bond or a structure the slab's atoms are marked (s) and the layer's (l), and z is from the slab's highest atom under the layer alone. Atoms count as bonded within 1.22 times the sum of their covalent radii plus 0.1 Å, and hollows of different stacking aren't told apart. Wavenumbers are with the slab held still, so by the reduced mass the stretch of a bond to one of its atoms is too low, by up to about half where that atom is much the lighter. The layer is held still too, so the stretch of a heavy atom's bond to one of its light atoms can be several times too low. The layer's copies are spectators, and whatever the equation names is added to them. Every structure has that same count, which stay whole on the slab but are arranged anew, and its energy is taken against the layer alone, as its own search arranged it, which needn't be the lowest way. What is added can squeeze the spectators into the rest of a small cell, which can cost more than on a wide face at this coverage. Only a metal atom that is added, bare or in a complex, may bond to spectators, and not if one of its ligands is their like. Any other bond to one counts as another species, and so as another step. Whether such a layer would form, or last at a process's temperature, isn't tested here. Each reactant and product is at its lowest found, in a cell of its own with the whole layer. But Cu(hfac)(cod)* was sought by landing the free molecule, so a lower form may lie behind a barrier. A path may pass through such a form, and the values still count from the given one.", "the_layer_alone_in_rev-vdW-DF2": {"copies_by_their_bonds": {"C to 1 Al": 7}, "it_rebuilds_the_face": "It moves atoms of the slab by up to about 0.9 Å."}, "search": "The learned potential PET-MAD began 18 scans and 40 guesses with the bonds half made, tried tops in 112 further arrangements of the spectators, and refined the lowest. Another search began from a low pose of Cu(hfac)(cod)* that DFT had relaxed, and DFT also tried pulling that apart. DFT tried only the lowest few paths, and a lower one may exist. Moves between sites, of the spectators too, are taken to be faster than the step.", "known_errors": ["Against 15 barriers of small molecules on Ru, Rh, Ir and NiAl, derived from measurements (three are those of functionals that match molecular beams, one of them RPBE), the mean absolute error was 0.41 eV (46% of the mean size) in rev-vdW-DF2, 0.50 (55%) in r²SCAN+rVV10, 0.35 (39%) in optB88-vdW and 0.16 (18%) in RPBE. On average rev-vdW-DF2 put the 7 from the gas 0.56 eV (77%) too low, the 5 splittings on the surface 0.29 eV (31%) too low and the 3 recombinations 0.28 eV (22%) too high. In rev-vdW-DF2, 29 differences between them of over 0.2 eV (0.87 on average) were 58% off, and 86% had the right sign. So rev-vdW-DF2 missed our pass mark (0.2 eV and 25%, with differences under 50% off and 85% right in sign). RPBE met it. Trends between faces are barely tested. No measured case had a halogen, a precursor or a large ligand, or was on Mo or a silicide.", "In all 26 whole reactions that were checked against tabulated enthalpies (of metal halides, carbonyls and RuO₄), all four methods put the way from the gaseous precursor to the film too far uphill, by a mean 1.6 to 1.9 eV a molecule (47% to 57% of the mean size). Their spread doesn't show this error, and how it's shared among the steps is unknown.", "That check is of clean faces. Among spectators only two values were checked, water's binding among O on Ru and CO's barrier to burning among O on Rh (with 0.44 of a layer, against the measured 0.5), and the mean absolute error was 0.18 eV (20% of the mean size) in rev-vdW-DF2, 0.33 (37%) in r²SCAN+rVV10, 0.18 (21%) in optB88-vdW and 0.27 (30%) in RPBE. These are too few for a pass.", "A lower arrangement may exist. A fragment that is no step's reactant has seldom had such a start.", "Of 161 random states and tops on covered faces, a search twice as long from another seed found one lower by over 0.1 eV for 29 (18%), by 1.12 eV at most, and only a higher one for 25. It found one for 1 of the 2 that had none.", "In 14 random cases with no spin in the narrower cells, VASP's r²SCAN+rVV10 gave the saddles' heights over their two ends within 0.008 eV of this program's on average (1.0% of their mean size), and 0.04 eV at worst."], "outcome": "The top is a saddle that was converged on DFT's forces, with a negative curvature along its mode. DFT relaxations from its two sides gave the structures before and after it. Those could stop at 0.05 eV/Å, so either may be a shelf and no true minimum.", "top_above_the_reactants_eV": {"covered": {"rev-vdW-DF2": 1.82, "r²SCAN+rVV10": 2.06, "optB88-vdW": 1.76, "RPBE": 1.75, "range": "0.31 eV, 17% of their mean size (0.30 eV without RPBE)"}}, "top_above_the_free_molecule_eV": {"covered": {"rev-vdW-DF2": -1.54, "r²SCAN+rVV10": -1.65, "optB88-vdW": -2.06, "RPBE": 1.47, "range": "3.53 eV, 210% of their mean size (0.52 eV without RPBE)", "signs": "differ, but only by RPBE's"}, "clean": {"r²SCAN+rVV10": -1.77, "optB88-vdW": -2.22, "RPBE": 0.27}}, "rise_of_the_top_from_the_clean_face_eV": {"r²SCAN+rVV10": 0.12, "optB88-vdW": 0.17, "RPBE": 1.2, "signs": "agree"}, "entrance": "PET-MAD pressed the molecule through the layer onto the slab and lifted it off in several ways, and DFT relaxed only the highest point of the lowest one or two, with the height of its centre held and springs that keep its bonds from stretching far, which can raise it. A point whose layer then moved by over 0.8 Å is passed over, so the easiest way in may be lower. It lay 3.3 Å from the slab, and at -0.58 eV against the free molecule in rev-vdW-DF2. So no clear barrier over the gas was seen, but the potential may hide one further in. The layer moved by up to 0.5 Å in that relaxation, so a point further in may lie higher.", "rates": {"about": "By transition-state theory, at kT/h over the highest in free energy of the top and the two sides, with no tunnelling, diffusion or count of equivalent paths. Where two fragments meet, a constant is per site, and is to be multiplied by both coverages. The adsorbate's atoms vibrate harmonically on a rigid slab, with imaginary modes and those under 50 cm⁻¹ raised to that, which understates the entropy of what is loosely bound. They leave out the layer's own vibrations and the entropy of its arrangements. The products apart have no energy here, so no rise to them is counted.", "°C": [200, 300, 400], "forward": {"rev-vdW-DF2_zero_point_change_to_the_top_eV": -0.22, "rev-vdW-DF2_prefactor_over_the_top_at_300_°C_per_s": "7.3e+12", "log10_rate_constant_per_s": {"rev-vdW-DF2": [-4.3, -1.2, 1.0], "r²SCAN+rVV10": [-6.8, -3.3, -0.8], "optB88-vdW": [-3.7, -0.7, 1.4], "RPBE": [-3.6, -0.7, 1.4], "range": [3.2, 2.6, 2.2], "range_without_RPBE": [3.1, 2.6, 2.2]}}, "from_the_gas": {"about": "Of an ideal gas that is trapped at every collision, and then either leaves or takes this step, on 15 sites a nm². It assumes a free way to where the path begins, which may be a ready hole in the layer, so the real chance may be orders of magnitude lower.", "collisions_per_site_and_s_at_10_Pa": [4100.0, 3800.0, 3500.0], "log10_chance_per_collision_if_the_way_in_is_free": {"rev-vdW-DF2": [0.0, 0.0, 0.0], "r²SCAN+rVV10": [0.0, 0.0, 0.0], "optB88-vdW": [0.0, 0.0, 0.0], "RPBE": [-20.5, -18.0, -16.2], "range": [20.5, 18.0, 16.2], "range_without_RPBE": [0.0, 0.0, 0.0]}}}, "in_rev-vdW-DF2": {"apart": {"Cu(hfac)(cod)*": "Cu to 2 Al; O to 1 Al (×2); C to 1 Al"}, "along_the_path": {"before": {"eV_against_the_top_on_the_structures_mesh": -1.69, "parting_C9–H11_Å": 1.11, "bonded": "Cu to 2 Al; O to 1 Al (×2); C to 1 Al"}, "top": {"eV_against_the_top_on_the_structures_mesh": 0.0, "parting_C9–H11_Å": 1.83, "bonded": "Cu to 2 Al; H to 1 Al; O to 1 Al (×2); C to 1 Al"}, "after": {"eV_against_the_top_on_the_structures_mesh": -0.17, "parting_C9–H11_Å": 2.82, "bonded": "Cu to 2 Al; H to 1 Al; O to 1 Al (×2); C to 1 Al"}}, "at_the_top": {"bonds_to_the_slab_Å": {"Cu1–Al(s)": [2.35, 2.54], "H11–Al(s)": [1.7], "O22–Al(s)": [1.83], "C26–Al(s)": [2.2], "O27–Al(s)": [1.8]}, "own_bonds_Å": {"C2–C4": 1.34, "C4–C6": 1.51, "C6–C9": 1.51, "C9–C12": 1.39, "Cu1–C14": 2.08, "C12–C14": 1.42, "C14–C16": 1.52, "C2–C19": 1.5, "C16–C19": 1.53, "O22–C23": 1.36, "C23–C24": 1.35, "C24–C26": 1.47, "C26–O27": 1.42, "C26–C28": 1.53, "C28–F29": 1.36, "C28–F30": 1.37, "C28–F31": 1.36, "C23–C32": 1.51, "C32–F33": 1.36, "C32–F34": 1.35, "C32–F35": 1.38}, "bader_charge_e": -3.15, "bader_charges_e": {"Cu1": -0.2, "C2": -0.04, "C4": -0.04, "C6": 0.06, "C9": -0.03, "C12": -0.02, "C14": -0.15, "C16": 0.05, "C19": 0.04, "O22": -1.33, "C23": 0.53, "C24": -0.03, "C26": 0.08, "O27": -1.3, "C28": 1.69, "F29": -0.65, "F30": -0.62, "F31": -0.64, "C32": 1.7, "F33": -0.62, "F34": -0.63, "F35": -0.65}, "work_function_eV": {"the_layer_alone": 4.44, "with_it": 4.56}, "wavenumbers_cm-1": "527i 44 47 50 58 63 73 75 81 87 90 94 104 111 127 146 152 162 184 195 217 241 253 267 275 286 313 318 336 350 353 369 404 454 487 490 495 509 526 552 569 601 611 635 644 678 690 723 726 742 779 784 786 835 853 855 862 888 925 943 952 973 997 999 1019 1022 1034 1054 1079 1097 1138 1146 1146 1165 1181 1194 1211 1232 1241 1267 1303 1308 1324 1344 1362 1388 1403 1413 1419 1451 1512 1620 1674 2903 2923 2933 2935 2945 2967 2975 2979 3027 3041 3083 3104", "to_the_nearest_spectators_Å": ["H5–H(l) 2.05", "F31–H(l) 2.19", "O22–H(l) 2.38"], "structure_Å": "Cu1 0.00 0.00 1.57; C2 0.35 3.05 3.79; H3 -0.40 3.80 3.52; C4 1.62 3.44 3.71; H5 1.79 4.46 3.38; C6 2.89 2.67 4.03; H7 3.71 3.40 4.14; H8 2.81 2.18 5.01; C9 3.31 1.64 3.00; H10 4.37 1.64 2.73; H11 3.17 2.70 1.50; C12 2.62 0.48 2.71; H13 3.14 -0.20 2.02; C14 1.35 0.00 3.15; H15 1.28 -1.10 3.04; C16 0.63 0.51 4.39; H17 -0.03 -0.30 4.74; H18 1.36 0.68 5.19; C19 -0.26 1.75 4.21; H20 -1.06 1.51 3.48; H21 -0.81 1.92 5.16; O22 -2.23 0.22 1.64; C23 -2.98 -0.65 2.36; C24 -2.82 -1.99 2.45; H25 -3.52 -2.51 3.10; C26 -1.79 -2.84 1.84; O27 -0.63 -2.17 1.37; C28 -1.26 -3.77 2.94; F29 -0.38 -4.70 2.48; F30 -0.58 -3.07 3.90; F31 -2.25 -4.43 3.59; C32 -4.03 0.03 3.22; F33 -3.47 0.91 4.09; F34 -4.76 -0.84 3.96; F35 -4.93 0.76 2.47; Al(s) -0.23 -1.69 -0.32; Al(s) 0.74 0.99 -0.43; Al(s) 3.07 3.18 -0.12; Al(s) -2.44 0.50 -0.16; Al(s) -2.52 -3.71 -0.04; H(l) 3.16 5.46 2.21; H(l) -2.74 -6.01 2.16; H(l) -2.84 2.43 2.29"}}, "doubts": ["Some of these results are doubtful; see the notes after them."], "notes_on_the_results": {"doubts": ["Cu(hfac)(cod)*, with the layer, moves an atom of the slab by about 0.89 Å, so it doesn't simply lie on the face as that was cut.", "Cu(hfac)(cod)* is 0.20 eV higher in rev-vdW-DF2 in the lowest pose found with no bond past the usual limit.", "In rev-vdW-DF2 1 of 5 starts of Cu(hfac)(cod)* didn't stay as they were. The lowest of those became Cu(cod)* + hfac*, 0.10 eV below the given state, which may be short-lived.", "On PET-MAD 16 of 112 starts of Cu(hfac)(cod)* broke up, so it may split where it reaches the slab, as most of those starts put it in a ready hole in the layer. Its state is only the lowest that stayed whole.", "The top, with the layer, moves an atom of the slab by about 0.99 Å, so it doesn't simply lie on the face as that was cut."]}, "run_times": ["a search for a fragment's layers with the learned potential PET-MAD (210 atoms): 7,570 s on 16 vCPUs (AMD EPYC).", "anneals by molecular dynamics, and relaxations with a learned potential, and not DFT (138 atoms): 51 s on one shared H100.", "relaxations with a learned potential, and not DFT (138 atoms): 1 s on one shared H100.", "rev-vdW-DF2 relaxation of a slab in our DFT code, 5 runs (138 atoms): 138 to 518 s each on 16 vCPUs (AMD EPYC, Intel Xeon).", "rev-vdW-DF2 single point on a slab in our DFT code, with a search for lower electronic states, 4 runs (138 to 173 atoms): 78 to 783 s each on 16 vCPUs (AMD EPYC, Intel Xeon).", "a search for a fragment's poses with the learned potential PET-MAD (145 atoms): 3,083 s on 16 vCPUs (AMD EPYC).", "a search for a step's saddles with the learned potential PET-MAD, 3 runs (145 to 173 atoms): 2,632 to 4,208 s each on 16 vCPUs (AMD EPYC).", "a search for a fragment's poses among spectators with the learned potential PET-MAD (173 atoms): 4,825 s on 16 vCPUs (Intel Xeon).", "rev-vdW-DF2 search for a saddle and its ends in our DFT code, with the learned potential PET-MAD choosing the steps, 3 runs (173 atoms): 3,161 to 10,570 s each on 16 vCPUs (Intel Xeon).", "r²SCAN+rVV10 single point on a slab in our DFT code, with a search for lower electronic states, 2 runs (138 to 173 atoms): 505 to 634 s each on 16 vCPUs (Intel Xeon).", "optB88-vdW single point on a slab in our DFT code, with a search for lower electronic states, 2 runs (138 to 173 atoms): 90 to 161 s each on 16 vCPUs (AMD EPYC, Intel Xeon).", "RPBE single point on a slab in our DFT code, with a search for lower electronic states, 2 runs (138 to 173 atoms): 76 to 260 s each on 16 vCPUs (AMD EPYC, Intel Xeon).", "rev-vdW-DF2 force constants of an adsorbate by finite differences in our DFT code, 6 runs (173 atoms): 1,306 to 3,059 s each on 16 vCPUs (Intel Xeon)."]}